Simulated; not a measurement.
{"formula": "Rb2VS3", "space_group": "C2/m", "property": "refractive index and optical absorption", "method": {"name": "r²SCAN+rVV10 by independent particles, moved to HSE06's gap, without excitons, local fields, phonons or spin–orbit coupling", "program": "dft", "known_error": "In our tests on 54 crystals with direct gaps over 1.2 eV, it missed the refractive index measured below the gap by 3% on average, while Abbe numbers were about a quarter too high, and absorption near the edge was often only half the measured."}, "notes": ["The onsets share the error of HSE06's gap. We have no test on such crystals, and in our tests on other compounds of early transition metals HSE06 was usually wider than the measured gap, mostly an edge of absorption, by 0.4 to 1.0 eV.", "Coordinates of k are in the reciprocal axes of the conventional cell."], "caution": "Some of these results are doubtful; see the notes after them.", "values": {"refractive_index_at_long_wavelengths": 2.09, "electronic_permittivity": 4.39, "refractive_index_at_589_nm": 2.28, "refractive_index_at_589_nm_by_polarisation": {"along b": 2.04, "at 13° from a": 2.27, "at 49° from c": 2.5}, "birefringence_at_long_wavelengths": 0.292, "birefringence_at_589_nm": 0.462, "abbe_number": null, "onset_of_direct_absorption_at_1_per_μm_eV": 2.17, "onset_above_band_gap_eV": 0.15, "onset_of_direct_absorption_at_10_per_μm_eV": 3.51, "direct_absorption_at_589_nm_per_μm": 0, "efficiency_of_an_ideal_solar_cell_0.5_μm_thick_by_direct_absorption_percent": 13.0}, "structure": {"cell": {"a": 13.144, "b": 6.922, "c": 9.516, "beta": 125.24}, "sites": [["Rb", "4i", 0.0833, 0, 0.3583], ["Rb", "4i", 0.2946, 0, 0.1832], ["V", "4i", 0.3931, 0, 0.8341], ["S", "4g", 0, 0.2472, 0], ["S", "4i", 0.2086, 0, 0.7755], ["S", "4i", 0.3935, 0, 0.609]], "relaxed_in": "r²SCAN+rVV10", "starting_structure": "a guess, made by putting other elements into another crystal's structure, and relaxing or resizing it with learned potentials"}, "ground_state": {"method": "r²SCAN+rVV10", "program": "dft", "energy_above_hull_meV_per_atom": 3, "magnetic_order": "none"}, "notes_on_the_results": {"notes": ["Every transition is moved up by 1.17 eV, which makes the least direct gap 2.17 eV, as in HSE06. The band gap in HSE06 is 2.02 eV, and without phonons nothing is absorbed between the two.", "The transition across r²SCAN+rVV10's least direct gap, at a point near k = (0.01, 0.45, −0.01), is forbidden or nearly so: its Kane energy 2|p|²/m is under 0.01 eV. No transition at that point up to 3.0 eV higher has a mean Kane energy of 1 eV.", "Some polarisation reaches 1 per μm at 2.17 eV, and at 2.73 eV all of them do, a spread of 0.57 eV. The first polarisation lies perpendicular to the ab plane and the last along b, 90° apart. In between, the strongest absorption falls back to 0.52 per μm, at 2.46 eV.", "Up to 9 eV, the mean ε₂, smoothed by 0.1 eV, has 5 peaks, of which the lowest in energy and the most prominent are 1.1 at 3.0 eV, 6.0 at 4.0 eV, 5.6 at 4.5 eV and 4.3 at 6.1 eV.", "The mean index rises by 0.1730 from 656 to 486 nm, for an Abbe number of 7.4, which doesn't count, since the crystal absorbs at or near those wavelengths.", "Sunlight (AM1.5G) offers 14.2 mA/cm² above the band gap of 2.02 eV, of which a film 500 nm thick on a mirror, with no reflection at its front, absorbs 8.3 by direct transitions. With only the radiative loss of a perfect absorber with that gap, a film's efficiency would be 13.0%. That is as uncertain as the absorption near the edge.", "The shift exceeds the gap that it corrects, so the strength of the absorption near the edge is uncertain.", "The remaining notes are on the crystal's structure and ground state.", "The crystal's relaxation began in space group P-1 with 12 atoms in the primitive cell, and ended within 0.03 Å of the higher symmetry of space group C2/m.", "At its size, the gap in r²SCAN+rVV10 is typically 20 to 40% too narrow, by our tests, and can be under half the real one."]}, "run_times": {"this_property": ["HSE06 single point with band energies (12 atoms, 48 k-points, bands at 7 k-points): 31 s on 32 vCPUs (Intel Xeon).", "r²SCAN+rVV10 single point with independent-particle optics (12 atoms, 100 k-points, 122 bands, k·p interpolation between the k-points): 33 s on 16 vCPUs (Intel Xeon).", "r²SCAN+rVV10 single point with independent-particle optics (12 atoms, 100 k-points, 1 k-point for the optics, 30 empty bands): 26 s on 16 vCPUs (Intel Xeon).", "Together these used 32 vCPU-minutes."]}}